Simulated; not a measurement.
{"formula": "PbPdF4", "space_group": "I4/mcm", "property": "Seebeck coefficient against doping and temperature", "of": {"carriers": "holes"}, "method": {"name": "Boltzmann equation at a constant relaxation time, on r²SCAN's bands with spin–orbit coupling", "program": "The DFT code and BoltzTraP2 26.3.1", "known_error": "In our only tests with gaps over 1 eV in r²SCAN, on three oxides and TiCoSb, whose gaps reach 2.2 eV, it fell short of all 14 measured coefficients, typically by a third."}, "notes": ["BoltzTraP2 interpolated the bands from 53 k-points that symmetry leaves distinct, and misses further points near the edges by about 1 meV.", "Each mass is that of one parabolic band with as many holes and the same conductivity or Seebeck coefficient. Those are of the holes alone, and count the undoped crystal's own among them.", "The values without an axis are for grains of all orientations side by side.", "While one sign of carrier conducts, the coefficient depends on how the relaxation time changes with energy, and not on its length. The second set of values has scattering in proportion to the density of states, which in doped crystals missed measurements by more, nearly always falling short, and sometimes had the wrong sign.", "Doping only moves the Fermi level in the static crystal's bands, which is crude at 10²¹ per cm³. Phonon drag and polarons are left out, and whether the crystal can be so doped or so heated isn't calculated.", "The remaining notes are on the crystal's structure and ground state.", "Without spin–orbit coupling, the gap in r²SCAN of a compound of Pb, Bi or Po can be far wider than the real one, as it is in PbTe and Bi₂Te₃.", "With spin–orbit coupling a gap in r²SCAN is usually too narrow, so it needn't be nearer the real one than the gap without."], "caution": "Some of these results are doubtful; see the notes after them.", "structure": {"cell": {"a": 5.897, "c": 10.783}, "sites": [["Pb", "4a", 0, 0, 0.25], ["Pd", "4d", 0, 0.5, 0], ["F", "16l", 0.1686, 0.6686, 0.1301]], "relaxed_in": "r²SCAN", "starting_structure": "a calculated one from the Materials Project"}, "values": {"net_doping_per_cm3": [1e+18, 1e+19, 1e+20, 1e+21], "seebeck_coefficient_microvolt_per_K": {"300 K": [698, 500, 312, 160], "600 K": [833, 634, 437, 245], "900 K": [-124, 652, 480, 283]}, "seebeck_coefficient_with_scattering_by_density_of_states_microvolt_per_K": {"300 K": [571, 374, 182, 19], "600 K": [748, 550, 354, 175], "900 K": [-587, 538, 448, 262]}, "seebeck_coefficient_by_axis_microvolt_per_K": {"a": {"300 K": [695, 498, 309, 159], "600 K": [831, 633, 436, 244], "900 K": [-28, 656, 479, 282]}, "c": {"300 K": [702, 505, 316, 161], "600 K": [835, 636, 439, 247], "900 K": [-252, 646, 482, 286]}}, "conductivity_over_relaxation_time_1e18_per_ohm_m_s": {"300 K": [0.0042, 0.042, 0.39, 2.6], "600 K": [0.0015, 0.015, 0.15, 1.3], "900 K": [0.0025, 0.01, 0.1, 0.97]}, "conductivity_over_relaxation_time_by_axis_1e18_per_ohm_m_s": {"a": {"300 K": [0.0041, 0.041, 0.38, 2.5], "600 K": [0.0015, 0.015, 0.14, 1.3], "900 K": [0.0021, 0.0099, 0.098, 0.93]}, "c": {"300 K": [0.0045, 0.044, 0.41, 2.9], "600 K": [0.0016, 0.016, 0.16, 1.5], "900 K": [0.0033, 0.011, 0.11, 1.1]}}, "undoped_seebeck_coefficient_microvolt_per_K": {"900 K": -703}, "undoped_seebeck_coefficient_with_scattering_by_density_of_states_microvolt_per_K": {"900 K": -692}, "undoped_seebeck_coefficient_by_axis_microvolt_per_K": {"a": {"900 K": -680}, "c": {"900 K": -727}}, "undoped_conductivity_over_relaxation_time_1e18_per_ohm_m_s": {"900 K": 0.0056}, "undoped_conductivity_over_relaxation_time_by_axis_1e18_per_ohm_m_s": {"a": {"900 K": 0.0043}, "c": {"900 K": 0.0081}}, "undoped_carriers_of_each_sign_per_cm3": {"900 K": 2.8e+17}, "fermi_level_below_the_valence_band_top_eV": {"300 K": [-0.14, -0.08, -0.02, 0.04], "600 K": [-0.39, -0.27, -0.15, -0.03], "900 K": [-0.64, -0.46, -0.29, -0.1]}, "conductivity_mass_in_electron_masses": {"300 K": [6.6, 6.7, 7.2, 11], "600 K": [19, 19, 19, 21], "900 K": [27, 27, 28, 29]}, "seebeck_mass_in_electron_masses": {"300 K": [4.9, 4.9, 5.2, 6.7], "600 K": [6.9, 6.9, 6.9, 7.0], "900 K": [6.5, 6.5, 6.5, 6.4]}, "highest_power_factor_over_relaxation_time_1e10_W_per_m_K2_s": {"300 K": 6.8, "600 K": 8.1, "900 K": 7.8}, "doping_at_that_power_factor_per_cm3": {"300 K": 1e+21, "600 K": 1e+21, "900 K": 1e+21}, "seebeck_coefficient_at_that_power_factor_microvolt_per_K": {"300 K": 160, "600 K": 245, "900 K": 283}, "gap_of_these_bands_eV": 1.26}, "ground_state": {"method": "r²SCAN", "program": "dft", "energy_above_hull_meV_per_atom": 0, "magnetic_order": "none"}, "notes_on_the_results": {"notes": ["The undoped crystal's own electrons and holes change the coefficient by 10 μV/K or more up to 10¹⁹ per cm³ at 900 K, and the second set's often at heavier doping and lower temperature too. Those values, of which some even have their sign reversed, hang on the gap, and on giving electrons and holes the same relaxation time. r²SCAN usually makes a gap too narrow. HSE06 gives these bands a gap of 2.87 eV.", "The holes are so heavy that they may hop rather than move in bands, which the calculation assumes.", "The bands have a gap of 1.26 eV, against a gap of 1.42 eV without spin–orbit coupling.", "Within 0.3 eV of their top, the valence bands have maxima at the zone-boundary point k = (0, 0, 1) (one valley), at the zone-boundary point k = (0.5, 0.5, 0) (2 valleys, 0.05 eV lower), at the zone-boundary point k = (0, 0, 1) (one valley, 0.10 eV lower) and at the zone-boundary point k = (0, 0, 1) (one valley, 0.12 eV lower). Here k is in the reciprocal axes of the conventional cell. Valleys with a barrier of under 15 meV between them count as one.", "The undoped values hang on the gap, and the coefficient above all on the assumption that electrons and holes have the same relaxation time. At 300 and 600 K the gap is too wide for the sums to give them.", "The highest power factor is sought among the dopings of 10¹⁷ to 10²¹ per cm³ that give the coefficient the carriers' own sign, and leave the Fermi level within 0.5 eV of the gap. At 300, 600 and 900 K it is still rising at one of those limits."]}, "run_times": {"this_property": ["r²SCAN+SOC single point with band energies, 2 runs (12 atoms, 75 k-points): 10 s (bands at 27 k-points) and 16 s (bands at 63 k-points) on 16 vCPUs (AMD EPYC).", "r²SCAN+SOC single point with band energies (12 atoms, 75 k-points, bands at 3 k-points): 13 s on 4 vCPUs (AMD EPYC).", "BoltzTraP2, band interpolation and Boltzmann transport (12 atoms, 10 bands, 53 irreducible k-points): 8 s on 4 vCPUs (Intel Xeon).", "BoltzTraP2, band interpolation and search for valleys (12 atoms, 10 bands, 53 irreducible k-points): 3 s on 4 vCPUs (Intel Xeon).", "Together these used 8.5 vCPU-minutes."]}}